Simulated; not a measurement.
{"formula": "Mo3B2", "space_group": "Immm", "property": "orbital make-up of the electronic states", "method": {"name": "r²SCAN, with Löwdin's projections of the states", "program": "our DFT code", "known_error": "In our tests on 61 crystals, our DFT code and VASP agreed within 0.05 eV on a centre and 1 point on a share nine times in ten, but another choice of orbitals often changes a share by 10 to 60% of itself, and typically moves a centre by 0.1 eV, or by 0.3 for an early metal's d and 0.7 for a metal's p."}, "notes": ["Our DFT code projects the states on free atoms' orbitals, made orthogonal by Löwdin's method, and our own script averages over energy, so counts and shares are approximate.", "A shell's centre is the mean energy of the middle 80% of its filled states, over all its element's atoms, and its marks are the means around their 10% and 90% points. Its count includes its share of the bonds, so a formally empty shell has one too.", "Energies are from the Fermi level, and states are counted down to −17 eV. A shell may have gaps between its marks, so its centre is a mean and needn't be a level. Weight in a distant band can pull a mark far out, and the centre too.", "Densities of states are of both spins, and are converged to about 5%, except beside narrow peaks and in dips. Those at the Fermi level are averaged over about 0.1 eV, so beside a steep edge they take in its tail.", "The rest of the states lies in shells that aren't named, such as most elements' outer s, or in no orbital, as between the atoms. Most metals' empty p shells aren't projected on, so their neighbours' counts and shares take in part of that weight."], "caution": "The crystal's structure or ground state is in some doubt; see the notes after the results.", "structure": {"cell": {"a": 3.125, "b": 4.932, "c": 7.509}, "sites": [["Mo", "2a", 0, 0, 0], ["Mo", "4j", 0.5, 0, 0.2997], ["B", "4h", 0, 0.1773, 0.5]], "relaxed_in": "r²SCAN", "starting_structure": "a calculated one from the Alexandria database"}, "values": {"filled_shells": {"Mo 4d": {"electrons_per_atom": 5.1, "centre_eV": -3.13, "lower_mark_eV": -6.4, "upper_mark_eV": -0.7}, "B 2p": {"electrons_per_atom": 2.5, "centre_eV": -4.54, "lower_mark_eV": -7.8, "upper_mark_eV": -2.1}}, "states_at_the_fermi_level_per_eV_per_atom": 0.48, "mean_states_per_eV_per_atom_in_ranges_from_the_fermi_level": {"−1.5 to 0 eV": 0.49, "−0.3 to 0 eV": 0.5, "0 to 0.3 eV": 0.5, "0 to 1.5 eV": 0.54}, "shares_at_the_fermi_level_percent": {"Mo 4d": 90, "B 2p": 7, "the rest": 3}, "states_at_the_fermi_level_per_eV_per_atom_of_its_element": {"Mo 4d": 0.73, "B 2p": 0.08}}, "ground_state": {"method": "r²SCAN", "program": "our DFT code", "energy_above_hull_meV_per_atom": 109, "magnetic_order": "none"}, "notes_on_the_results": {"notes": ["Within 1.5 eV of the Fermi level the density of states, per eV and atom and averaged over about 0.1 eV, is highest (0.66) at +1.25 eV. Within 1.5 eV of the Fermi level it is lowest (0.35) at −1.05 eV.", "The remaining notes are on the crystal's structure and ground state.", "Another structure of this formula, one from the Materials Project in space group P4/mbm, lies 87 meV per atom below the crystal."]}, "run_times": {"this_property": ["Our DFT code, r²SCAN single point with density of states (5 atoms, 13×13×13 k-mesh, 25×25×25 k-mesh for the density of states): 18 s on 16 vCPUs (AMD EPYC)."]}}